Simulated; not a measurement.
{"formula": "GdRuGe", "space_group": "Pnma", "property": "orbital make-up of the electronic states", "method": {"name": "r²SCAN, with Löwdin's projections of the states", "program": "our DFT code", "known_error": "In our tests on 61 crystals, our DFT code and VASP agreed within 0.05 eV on a centre and 1 point on a share nine times in ten, but another choice of orbitals often changes a share by 10 to 60% of itself, and typically moves a centre by 0.1 eV, or by 0.3 for an early metal's d and 0.7 for a metal's p."}, "notes": ["Our DFT code projects the states on free atoms' orbitals, made orthogonal by Löwdin's method, and our own script averages over energy, so counts and shares are approximate.", "A shell's centre is the mean energy of the middle 80% of its filled states, over all its element's atoms, and its marks are the means around their 10% and 90% points. Its count includes its share of the bonds, so a formally empty shell has one too.", "r²SCAN puts Gd's filled 4f states about 3 eV too high, and its empty ones too low.", "Energies are from the Fermi level, and states are counted down to −12 eV, or −17 for Gd 5d, Ge 4s and Ge 4p. A shell may have gaps between its marks, so its centre is a mean and needn't be a level. Weight in a distant band can pull a mark far out, and the centre too.", "Densities of states are of both spins, and are converged to about 5%, except beside narrow peaks and in dips. Those at the Fermi level are averaged over about 0.1 eV, so beside a steep edge they take in its tail.", "The rest of the states lies in shells that aren't named, such as most elements' outer s, or in no orbital, as between the atoms. Most metals' empty p shells aren't projected on, so their neighbours' counts and shares take in part of that weight.", "The d shell of Gd is wide enough to take in part of the neighbours' states, so its weight in the filled states and at the Fermi level can be too high.", "These states are calculated without spin–orbit coupling, which would split Gd 4f.", "The remaining notes are on the crystal's structure and ground state.", "A real form can lie above another if it is made at high pressure or temperature. DFT can also misrank two forms, as r²SCAN puts rutile above anatase, and hcp Co above bcc.", "r²SCAN can choose the wrong magnetic order in a metal."], "caution": "The crystal's structure or ground state is in some doubt; see the notes after the results.", "structure": {"cell": {"a": 7.124, "b": 4.458, "c": 7.155}, "sites": [["Gd", "4c", 0.02, 0.25, 0.1893], ["Ru", "4c", 0.3488, 0.25, 0.9355], ["Ge", "4c", 0.198, 0.25, 0.6072]], "relaxed_in": "r²SCAN", "starting_structure": "a calculated one from the Materials Project"}, "values": {"filled_shells": {"Gd 5d": {"electrons_per_atom": 2.2, "centre_eV": -2.36, "lower_mark_eV": -7.0, "upper_mark_eV": -0.4}, "Gd 4f": {"electrons_per_atom": 7.1, "centre_eV": -4.86, "lower_mark_eV": -4.9, "upper_mark_eV": -4.8}, "Ru 4d": {"electrons_per_atom": 7.4, "centre_eV": -2.07, "lower_mark_eV": -4.0, "upper_mark_eV": -0.6}, "Ge 4s": {"electrons_per_atom": 1.3, "centre_eV": -9.05, "lower_mark_eV": -9.6, "upper_mark_eV": -6.3}, "Ge 4p": {"electrons_per_atom": 2.8, "centre_eV": -3.13, "lower_mark_eV": -4.6, "upper_mark_eV": -0.8}}, "states_at_the_fermi_level_per_eV_per_atom": 0.6, "mean_states_per_eV_per_atom_in_ranges_from_the_fermi_level": {"−1.5 to 0 eV": 0.96, "−0.3 to 0 eV": 0.72, "0 to 0.3 eV": 0.51, "0 to 1.5 eV": 0.52}, "shares_at_the_fermi_level_percent": {"Ru 4d": 39, "Gd 5d": 28, "Ge 4p": 22, "Gd 4f": 2, "Ge 4s": 1, "the rest": 7}, "states_at_the_fermi_level_per_eV_per_atom_of_its_element": {"Gd 5d": 0.51, "Gd 4f": 0.04, "Ru 4d": 0.71, "Ge 4s": 0.022, "Ge 4p": 0.4}}, "ground_state": {"method": "r²SCAN", "program": "our DFT code", "energy_above_hull_meV_per_atom": 18, "magnetic_order": "ferromagnetic"}, "notes_on_the_results": {"notes": ["Within 1.5 eV of the Fermi level the density of states, per eV and atom and averaged over about 0.1 eV, is highest (1.42) at −1.45 eV. It stays above half of that from −2.33 to −0.12 eV, which reaches beyond those 1.5 eV. Within 1.5 eV of the Fermi level it is lowest (0.38) at +0.45 eV.", "The remaining notes are on the crystal's structure and ground state.", "The crystal lies 18 meV per atom above another structure of this formula, one built by analogy with a form of SmRuGe, in space group P4/nmm."]}, "run_times": {"this_property": ["Our DFT code, r²SCAN single point with density of states (12 atoms, 200 k-points, 1,215-point k-mesh for the density of states, spin-polarised): 92 s on 16 vCPUs (AMD EPYC)."]}}